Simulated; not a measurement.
{"step": "SiHCl3* → SiHCl2* + Cl*", "covered_by": "(Cp)*, 3 in the cell, or 1.9 a nm²", "abbreviations": {"Cp": "cyclopentadienyl, C5H5"}, "face": "CoSi(100)", "about": "Part of a network of reactions for the thermal atomic layer deposition of CoSi on itself. The slab was cut from the crystal at rev-vdW-DF2's lattice (a = 4.419 Å), and is 7.5 Å thick, with its lowest 50% of atoms held and Co and Si outermost. In rev-vdW-DF2 it had the lowest surface energy, by only 1 to 3%, of 29 endings of 6 low-index faces that aren't polar, each in its smallest cell, at chemical potentials midway between those of the film's equilibria with its two neighbouring solids. In rev-vdW-DF2's tests of this slab with Cl, CO and an adatom, a finer k-mesh than the energies' moved an energy of adsorption by up to 0.008 eV (0.5%), a wider cell (where the site was the same) by 0.005 eV (0.3%), and more held layers by 0.01 eV (0.7%), where the percentages are of those energies' mean size. The clean slab has no moment in rev-vdW-DF2, but r²SCAN+rVV10 has a magnetic state that is 20 meV an atom lower, which isn't used.", "method": "Plane-wave PAW DFT in our DFT code. rev-vdW-DF2 made the structures and vibrations, from starts that learned potentials proposed, and r²SCAN+rVV10, optB88-vdW and RPBE are single points on those structures. optB88-vdW is close kin to rev-vdW-DF2, so their agreement shows little. RPBE has no dispersion, so it binds large fragments too weakly, to the slab and to each other. A star marks what is adsorbed. Energies are electronic, with no zero-point energy unless they say so. PET-MAD ran with D3 dispersion. The slab is Co64Si64, with its lowest 64 atoms held, in a cell of 1.56 nm² by 25 Å, with a dipole correction. Its k-mesh is 2×2 shifted for structures and 2×2 shifted for energies, which are extrapolated from a Gaussian smearing of 0.2 eV. Each energy had a search for lower electronic states. rev-vdW-DF2's also tested for a magnet, and the other methods have spin only where it found one. In a bond or a structure the slab's atoms are marked (s) and the layer's (l), and z is from the slab's highest atom under the layer alone. Atoms count as bonded within 1.22 times the sum of their covalent radii plus 0.1 Å, and hollows of different stacking aren't told apart. Wavenumbers are with the slab held still, so by the reduced mass the stretch of a bond to one of its atoms is too low, by up to about half where that atom is much the lighter. The layer is held still too, so the stretch of a heavy atom's bond to one of its light atoms can be several times too low. The layer's copies are spectators, and whatever the equation names is added to them. Every structure has that same count, which stay whole on the slab but are arranged anew, and its energy is taken against the layer alone, as its own search arranged it, which needn't be the lowest way. What is added can squeeze the spectators into the rest of a small cell, which can cost more than on a wide face at this coverage. Only a metal atom that is added, bare or in a complex, may bond to spectators, and not if one of its ligands is their like. Any other bond to one counts as another species, and so as another step. Whether such a layer would form, or last at a process's temperature, isn't tested here. Each reactant and product is at its lowest found, in a cell of its own with the whole layer. But SiHCl3* was sought by landing the free molecule, so a lower form may lie behind a barrier. A path may pass through such a form, and the values still count from the given one.", "the_layer_alone_in_rev-vdW-DF2": {"copies_by_their_bonds": {"C to 1 Co (×2); C to 1 Si": 3}}, "search": "The learned potential PET-MAD began 18 scans and 40 guesses with the bonds half made, tried tops in 96 further arrangements of the spectators, and refined the lowest. DFT tried 3 of its lowest paths, and a lower one may exist. Moves between sites, of the spectators too, are taken to be faster than the step.", "known_errors": ["Against 15 barriers of small molecules on Ru, Rh, Ir and NiAl, derived from measurements (three are those of functionals that match molecular beams, one of them RPBE), the mean absolute error was 0.41 eV (46% of the mean size) in rev-vdW-DF2, 0.50 (55%) in r²SCAN+rVV10, 0.35 (39%) in optB88-vdW and 0.16 (18%) in RPBE. On average rev-vdW-DF2 put the 7 from the gas 0.56 eV (77%) too low, the 5 splittings on the surface 0.29 eV (31%) too low and the 3 recombinations 0.28 eV (22%) too high. In rev-vdW-DF2, 29 differences between them of over 0.2 eV (0.87 on average) were 58% off, and 86% had the right sign. So rev-vdW-DF2 missed our pass mark (0.2 eV and 25%, with differences under 50% off and 85% right in sign). RPBE met it. Trends between faces are barely tested. No measured case had a halogen, a precursor or a large ligand, or was on Mo or a silicide.", "That check is of clean faces. Among spectators only two values were checked, water's binding among O on Ru and CO's barrier to burning among O on Rh (with 0.44 of a layer, against the measured 0.5), and the mean absolute error was 0.18 eV (20% of the mean size) in rev-vdW-DF2, 0.33 (37%) in r²SCAN+rVV10, 0.18 (21%) in optB88-vdW and 0.27 (30%) in RPBE. These are too few for a pass.", "A lower arrangement may exist. A fragment that is no step's reactant has seldom had such a start.", "Of 161 random states and tops on covered faces, a search twice as long from another seed found one lower by over 0.1 eV for 29 (18%), by 1.12 eV at most, and only a higher one for 25. It found one for 1 of the 2 that had none.", "In 14 random cases with no spin in the narrower cells, VASP's r²SCAN+rVV10 gave the saddles' heights over their two ends within 0.008 eV of this program's on average (1.0% of their mean size), and 0.04 eV at worst."], "outcome": "The top is a saddle that was converged on DFT's forces, with a negative curvature along its mode. DFT relaxations from its two sides gave the structures before and after it. Those could stop at 0.05 eV/Å, so either may be a shelf and no true minimum. It's the highest point of a path of several stages, not all of which DFT followed. The reactants are still whole on both sides of this saddle, so it only changes how they're bound. A further search went on from there towards the products, and its top lies 0.97 eV lower in rev-vdW-DF2.", "top_above_the_reactants_eV": {"covered": {"rev-vdW-DF2": 0.28, "r²SCAN+rVV10": 0.3, "optB88-vdW": 0.33, "RPBE": 0.53, "range": "0.25 eV, 69% of their mean size (0.05 eV without RPBE)"}}, "top_above_the_free_molecule_eV": {"covered": {"rev-vdW-DF2": -0.41, "r²SCAN+rVV10": -0.47, "optB88-vdW": -0.47, "RPBE": 0.78, "range": "1.25 eV, 235% of their mean size (0.06 eV without RPBE)", "signs": "differ, but only by RPBE's"}, "clean": {"r²SCAN+rVV10": -1.27, "optB88-vdW": -0.98, "RPBE": 0.11}}, "top_above_the_products_eV": {"covered": {"rev-vdW-DF2": 1.62, "r²SCAN+rVV10": 1.8, "optB88-vdW": 1.52, "RPBE": 1.41, "range": "0.39 eV, 25% of their mean size (0.28 eV without RPBE)"}, "clean": {"r²SCAN+rVV10": 0.88, "optB88-vdW": 0.73}}, "reaction_energy_eV": {"covered": {"rev-vdW-DF2": -1.34, "r²SCAN+rVV10": -1.51, "optB88-vdW": -1.19, "RPBE": -0.88, "range": "0.63 eV, 51% of their mean size (0.32 eV without RPBE)", "signs": "agree"}, "clean": {"r²SCAN+rVV10": -0.89, "optB88-vdW": -0.51, "RPBE": -0.68}}, "rise_of_the_top_from_the_clean_face_eV": {"r²SCAN+rVV10": 0.8, "optB88-vdW": 0.51, "signs": "agree"}, "rates": {"about": "By transition-state theory, at kT/h over the highest in free energy of the top and the two sides, with no tunnelling, diffusion or count of equivalent paths. Where two fragments meet, a constant is per site, and is to be multiplied by both coverages. The adsorbate's atoms vibrate harmonically on a rigid slab, with imaginary modes and those under 50 cm⁻¹ raised to that, which understates the entropy of what is loosely bound. They leave out the layer's own vibrations and the entropy of its arrangements.", "°C": [200, 300, 400], "forward": {"rev-vdW-DF2_zero_point_change_to_the_top_eV": -0.03, "rev-vdW-DF2_prefactor_over_the_top_at_300_°C_per_s": "1.3e+12", "log10_rate_constant_per_s": {"rev-vdW-DF2": [9.4, 9.9, 10.3], "r²SCAN+rVV10": [9.2, 9.8, 10.1], "optB88-vdW": [8.9, 9.5, 9.9], "RPBE": [6.8, 7.7, 8.4], "range": [2.6, 2.2, 1.9], "range_without_RPBE": [0.5, 0.4, 0.4]}}, "backward": {"rev-vdW-DF2_zero_point_change_to_the_top_eV": 0.02, "rev-vdW-DF2_prefactor_over_the_top_at_300_°C_per_s": "4.1e+12", "log10_rate_constant_per_s": {"rev-vdW-DF2": [-4.9, -1.8, 0.4], "r²SCAN+rVV10": [-6.8, -3.4, -1.0], "optB88-vdW": [-3.7, -0.9, 1.1], "RPBE": [-2.6, 0.0, 1.9], "range": [4.2, 3.4, 2.9], "range_without_RPBE": [3.1, 2.5, 2.1]}}, "from_the_gas": {"about": "Of an ideal gas that is trapped at every collision, and then either leaves or takes this step, on 15 sites a nm². It assumes a free way to where the path begins, which may be a ready hole in the layer, so the real chance may be orders of magnitude lower.", "collisions_per_site_and_s_at_10_Pa": [6900.0, 6300.0, 5800.0], "log10_chance_per_collision_if_the_way_in_is_free": {"rev-vdW-DF2": [-0.3, -0.7, -1.0], "r²SCAN+rVV10": [-0.1, -0.3, -0.6], "optB88-vdW": [-0.1, -0.3, -0.6], "RPBE": [-12.6, -11.0, -9.9], "range": [12.5, 10.7, 9.3], "range_without_RPBE": [0.2, 0.4, 0.4]}}}, "in_rev-vdW-DF2": {"apart": {"SiHCl3*": "Cl to 1 Co", "Cl*": "Cl to 1 Co", "SiHCl2*": "Si to 2 Co and 2 Si; H to 1 Co"}, "along_the_path": {"before": {"eV_against_the_top_on_the_structures_mesh": -0.22, "parting_Cl1–Si2_Å": 2.04, "bonded": "Cl to 1 Co"}, "top": {"eV_against_the_top_on_the_structures_mesh": 0.0, "parting_Cl1–Si2_Å": 2.15, "bonded": "Cl to 1 Co (×2); Si to 1 Si"}, "after": {"eV_against_the_top_on_the_structures_mesh": -0.8, "parting_Cl1–Si2_Å": 2.4, "bonded": "Cl to 1 Co (×2); Si to 1 Si"}}, "at_the_top": {"bonds_to_the_slab_Å": {"Cl1–Co(s)": [2.45], "Si2–Si(s)": [2.88], "Cl5–Co(s)": [2.42]}, "own_bonds_Å": {"Cl1–Si2": 2.15, "Si2–H3": 1.48, "Si2–Cl4": 2.08, "Si2–Cl5": 2.12}, "bader_charge_e": -0.17, "bader_charges_e": {"Cl1": -0.69, "Si2": 2.55, "H3": -0.6, "Cl4": -0.73, "Cl5": -0.7}, "work_function_eV": {"the_layer_alone": 4.33, "with_it": 4.45}, "wavenumbers_cm-1": "110i 31 49 71 86 92 159 195 200 301 452 479 646 684 2147", "to_the_nearest_spectators_Å": ["H3–H(l) 2.19", "Cl1–H(l) 2.68", "Cl1–H(l) 3.97"], "structure_Å": "Cl1 0.00 0.00 2.31; Si2 0.79 -1.96 2.68; H3 -0.12 -3.09 2.36; Cl4 0.84 -1.87 4.75; Cl5 2.82 -2.48 2.29; Co(s) -0.40 0.18 -0.10; Si(s) 0.58 -1.94 -0.19; Co(s) 2.72 -2.92 -0.09; H(l) -2.30 -2.88 2.33; H(l) 1.65 2.09 2.06; H(l) -2.28 3.25 2.32"}}, "notes": ["SiHCl3* is bound differently on the clean face (Si to 1 Co; Cl to 1 Co (×2)), so the two faces' values are of unlike states.", "Some of the clean face's values are from a cell of another width.", "The two faces' tops are bound in unlike ways, so their difference includes a change of path.", "In RPBE the reactant lies above the free molecule at this structure, so barriers and rates from that state mean little there."], "doubts": ["The barrier to getting through the layer from the gas has no estimate here, and may be what limits this step.", "Some of these results are doubtful; see the notes after them."], "notes_on_the_results": {"doubts": ["SiHCl3* on the clean face has a pose 0.54 eV lower in rev-vdW-DF2 that counts as broken, though its Si–H distance is only 1.91 Å, so its energy depends on where a bond is taken to end.", "In rev-vdW-DF2 4 of 5 starts of SiHCl3* on the clean face didn't stay as they were. The lowest of those became SiCl3* + H*, 0.54 eV below the given state, which may be short-lived.", "On PET-MAD 16 of 112 starts of SiHCl3* on the clean face broke up, so it may split as it lands. Its state is only the lowest that stayed whole."]}, "run_times": ["a search for a fragment's layers with the learned potential PET-MAD (228 atoms): 5,561 s on 16 vCPUs (AMD EPYC).", "anneals by molecular dynamics, and relaxations with a learned potential, and not DFT (158 atoms): 165 s on one shared H100.", "relaxations with a learned potential, and not DFT (158 atoms): 2 s on one shared H100.", "rev-vdW-DF2 relaxation of a slab in our DFT code, 4 runs (158 atoms): 248 to 273 s each on 16 vCPUs (AMD EPYC).", "rev-vdW-DF2 single point on a slab in our DFT code, with a search for lower electronic states, 3 runs (158 to 163 atoms): 77 to 3,069 s each on 16 vCPUs (AMD EPYC).", "a search for a fragment's poses with the learned potential PET-MAD (133 atoms): 1,006 s on 16 vCPUs (AMD EPYC).", "a search for a step's saddles with the learned potential PET-MAD, 3 runs (133 to 163 atoms): 2,263 to 2,974 s each on 16 vCPUs (AMD EPYC, Intel Xeon).", "a search for a fragment's poses among spectators with the learned potential PET-MAD (163 atoms): 887 s on 16 vCPUs (Intel Xeon).", "rev-vdW-DF2 search for a saddle and its ends in our DFT code, with the learned potential PET-MAD choosing the steps, 2 runs (163 atoms): 1,424 to 2,643 s each on 16 vCPUs (AMD EPYC, Intel Xeon).", "r²SCAN+rVV10 single point on a slab in our DFT code, with a search for lower electronic states, 2 runs (158 to 163 atoms): 216 to 296 s each on 16 vCPUs (AMD EPYC).", "optB88-vdW single point on a slab in our DFT code, with a search for lower electronic states, 2 runs (158 to 163 atoms): 51 to 69 s each on 16 vCPUs (AMD EPYC).", "RPBE single point on a slab in our DFT code, with a search for lower electronic states, 2 runs (158 to 163 atoms): 42 to 49 s each on 16 vCPUs (AMD EPYC).", "rev-vdW-DF2 force constants of an adsorbate by finite differences in our DFT code (163 atoms): 1,109 s on 16 vCPUs (Intel Xeon)."]}